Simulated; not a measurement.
{"formula": "La8AuGa2", "space_group": "C2/m", "property": "Mössbauer parameters", "of": {"nucleus": "197Au"}, "method": {"name": "r²SCAN", "program": "dft", "known_error": "Those of linear gold(I) were 11 to 38% too small, and those of square-planar gold(III) up to 1.9 mm/s off, most of all where the measured one is near zero."}, "notes": ["Spin–orbit coupling is left out, which can move the gradients at and beside Au. In our tests it moved some heavy elements' by next to nothing, and Bi's in Bi₂Se₃ by over half.", "Where the asymmetry is near 1, the signs and Vzz's axis say little.", "The line was fitted to shifts from −1.47 to +2.45 mm/s, so one outside that range may be further off."], "values": {"sites": {"Au": {"isomer_shift_mm_per_s": null, "quadrupole_splitting_mm_per_s": 0.74, "Vzz_1e21_V_per_m2": 6.15, "asymmetry": 0.93, "Vzz_axis": "along b"}}}, "structure": {"cell": {"a": 19.522, "b": 5.223, "c": 6.954, "beta": 103.9}, "sites": [["La", "4i", 0.0921, 0, 0.4608], ["La", "4i", 0.1609, 0, 0.9724], ["La", "4i", 0.2901, 0, 0.7013], ["La", "4i", 0.4802, 0, 0.2199], ["Au", "2a", 0, 0, 0], ["Ga", "4i", 0.3182, 0, 0.2683]], "relaxed_in": "r²SCAN", "starting_structure": "a calculated one from the Alexandria database"}, "ground_state": {"method": "r²SCAN", "program": "dft", "energy_above_hull_meV_per_atom": 35, "magnetic_order": "none"}, "notes_on_the_results": {"notes": ["The parameters are for atoms at rest. Velocities are for the γ ray of 77.3 keV. The splitting has the sign of eQVzz, for the ground level's tabulated quadrupole moment Q of +547 mb (Stone, IAEA, INDC(NDS)-0833, 2021).", "At Au the isomer shift comes out as +7.33 mm/s.", "By Löwdin's projections in the DFT code, Au's d orbitals hold 9.53 electrons, and dxy + dx²−y² − (dxz + dyz)/2 − dz² is +0.02, with z along the axis of Vzz. These counts move charge from anions to cations, so they compare only between sites with like neighbours, and to about 0.03 electron. A positive imbalance makes Vzz more positive, but uneven p orbitals, which aren't counted, often outweigh it.", "The isomer shift is against a source in Pt, from the density at the nucleus by a straight line that is fitted to the measured shifts of 12 sites. It misses those by nearly a fifth of their range, so the shift isn't given as a value."]}, "run_times": {"this_property": ["r²SCAN single point with electric field gradients (11 atoms, 576 k-points): 2.5 min on 4 vCPUs (Intel Xeon).", "r²SCAN single point with electric field gradients on a coarser k-mesh as a check (11 atoms, 280 k-points): 2.7 min on 4 vCPUs (Intel Xeon).", "r²SCAN single point (11 atoms, 280 k-points): 23 s on 16 vCPUs (AMD EPYC).", "Together these used 27 vCPU-minutes."]}}